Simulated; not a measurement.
{"formula": "MgPd2Pt4", "space_group": "C2/m", "property": "optical response and colour of a metal", "method": {"name": "r²SCAN", "program": "dft", "known_error": "In our tests on 21 metals, its reflectance near 633 nm missed the measured one by 4 percentage points in the median, but by 19 to 28 in copper, TiN and AuAl₂, and in an earlier test by 38 in VN."}, "notes": ["The spectrum is that of independent particles, without local fields or spin–orbit coupling. The free electrons' damping isn't calculated, but taken as 0.1 eV. The transitions between bands are smeared by 0.1 eV, and their lifetimes, which would smooth peaks and dips, are left out.", "A reflectance is a flat surface's at normal incidence, and the colour is that of its mirror reflection in daylight. They and ε are means over polarisations. The film is free-standing and has that mean ε, and the sunlight is AM1.5G. The sphere is far smaller than the wavelength, and a value for a range is a mean over photon energy.", "The lowest plasmon is taken as the first energy at which ε₁ rises through zero with an ε₂ under 2, or under 5 if that zero is sharp."], "values": {"unscreened_plasma_energy_of_free_electrons_eV": 3.35, "least_unscreened_plasma_energy_over_polarisations_eV": 2.94, "polarisation_of_plasmon_and_onset": "in the direction in which the crystal conducts best", "lowest_plasmon_eV": null, "interband_onset_eV": null, "reflectance_percent": {"450 nm": 66, "550 nm": 69, "633 nm": 72, "650 nm": 72}, "permittivity_at_633_nm": {"ε1": -17, "ε2": 24}, "interband_ε2": {"0.5 eV": 178, "0.75 eV": 106, "1 eV": 68, "1.25 eV": 50, "1.5 eV": 40, "2 eV": 23, "3 eV": 11, "5 eV": 4.7}, "plasmonic_quality_−ε1/ε2_at_633_nm": 0.72, "colour_CIELAB": {"L*": 87, "a*": 1, "b*": 3, "C*": 3}, "sunlight_absorbed_by_an_opaque_piece_percent": 27, "daylight_through_a_10_nm_film_percent": 19, "width_of_hyperbolic_range_eV": 0.0, "absorption_of_a_small_sphere_in_water_um2_per_um3": {"400 to 700 nm": 13, "700 to 1350 nm": 2.7}, "mean_interband_ε2_from_800_to_2500_nm": 80}, "structure": {"cell": {"a": 8.683, "b": 3.952, "c": 6.293, "beta": 99.87}, "sites": [["Mg", "2a", 0, 0, 0], ["Pd", "4i", 0.2881, 0, 0.8607], ["Pt", "4i", 0.1432, 0, 0.4256], ["Pt", "4i", 0.4293, 0, 0.2875]], "relaxed_in": "r²SCAN", "starting_structure": "a calculated one from the Alexandria database"}, "ground_state": {"method": "r²SCAN", "program": "dft", "energy_above_hull_meV_per_atom": 58, "magnetic_order": "none"}, "notes_on_the_results": {"notes": ["The free electrons' plasma energy is 3.35 eV (3.6 along b, 3.5 at 25° from a and 2.9 at 35° from c). The plasmon is given for light polarised in the direction in which the crystal conducts best. That polarisation's ε₁ first rises through zero at 7.08 eV, but with an ε₂ of 3.4 that is too damped to count as a plasmon. With such a loss a zero counts only if its width is under a fifth of its energy, and this one's width is 4.66 eV. That polarisation has no plasmon up to 24 eV.", "For light polarised in the direction in which the crystal conducts best, the ε₂ of the transitions between bands is already over 1 at 0.3 eV, the lowest energy that is looked at, so no onset is given.", "At 633 nm, depending on the polarisation, the reflectance runs from 69 to 74%, a contrast of 5 points.", "The absorption of a small sphere of it in water has no strong, clear peak between 0.5 and 5 eV, but rises to 104 μm² per μm³ by 5 eV. The sphere's plasmon needs ε₁ near −3.5 and a small ε₂.", "From 7.03 eV to 7.45 eV, ε₁ is negative for one polarisation and positive for another, and that is the widest of several such stretches. But to count as hyperbolic it has to be larger in size than ε₂ in both, and no such range is 0.05 eV wide. Within that stretch it comes nearest at 7.32 eV, where ε is −0.20 + 3.3i at 25° from a and 0.20 + 3.4i along b."]}, "run_times": {"this_property": ["r²SCAN single point with independent-particle optics (7 atoms, 576 k-points, 123 bands, k·p interpolation between the k-points): 2.1 min on 4 vCPUs (AMD EPYC)."]}}